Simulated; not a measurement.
{"formula": "Ti2Ni2InSb", "space_group": "I-42d", "property": "lattice thermal conductivity", "of": {"temperature_K": 300}, "method": {"name": "the phonons' Boltzmann equation with three-phonon, four-phonon and isotope scattering, and wave-like tunnelling between branches, on forces from r²SCAN", "program": "The DFT code, phono3py 4.13 and FourPhonon 1.3, with our own scripts for the force constants", "known_error": "In our test of r²SCAN near 300 K on 44 crystals that are bonded in three dimensions, it lay typically 13% above single crystals' measured values and 50% above polycrystals', and one in ten was off by a factor of 2."}, "notes": ["The conductivity is a mean over directions, for the perfect lattice as it is at 0 K, whether or not that survives to this temperature.", "The force constants were fitted to the forces in 118 randomly displaced supercells, with Born charges found by perturbation theory with r²SCAN.", "The strongest bonds set the cubic forces' share, which says little of a loosely held atom.", "The carriers' medians are weighted by the heat that each mode carries, and that of the free path needn't be the product of the other two. These medians follow whichever modes still carry the heat, so more scattering can raise them.", "Branches are counted from the lowest at each wavevector.", "The phonons' mesh has 810 wavevectors, and a listed mode's share of the heat is that of all its equivalent wavevectors together. The modes nearest Γ also stand for the longer waves that the mesh misses, so their shares, and those of the lowest frequencies, depend on the mesh.", "Tunnelling between branches is in the conductivity, and is left out of the shares of the heat and of the medians.", "The crystal is taken as perfectly ordered, and any mixing of its elements on one kind of site, as in a solid solution, would usually lower the conductivity, and greatly if their masses differ widely.", "Wavevectors q are in the reciprocal axes of the conventional cell.", "The values leave out spin–orbit coupling.", "The remaining notes are on the crystal's structure and ground state.", "In an intermetallic compound, boride, carbide or silicide of a transition metal, the gap in r²SCAN can be too wide as well as too narrow."], "values": {"conductivity_W_per_m_K": 14, "conductivity_by_axis_W_per_m_K": {"a": 15, "b": 15, "c": 13}, "isotopically_pure_conductivity_W_per_m_K": 14, "conductivity_in_100_nm_grains_W_per_m_K": 7.2, "conductivity_by_axis_within_one_100_nm_grain_W_per_m_K": {"a": 7.5, "b": 7.5, "c": 6.7}, "frequency_below_which_heat_is_carried_in_100_nm_grains_cm-1": {"50%": 81, "90%": 133}, "percent_of_heat_by_the_lowest_three_branches_in_100_nm_grains": 74, "lattice_thermal_diffusivity_mm2_per_s": 6.4, "isochoric_heat_capacity_MJ_per_m3_K": 2.23, "heat_carriers": {"median_free_path_nm": 99, "median_speed_km_per_s": 2.9, "median_lifetime_ps": 31, "percent_of_heat_capacity_that_carries_half_the_heat": 1.2}, "frequency_below_which_heat_is_carried_cm-1": {"50%": 68, "90%": 110}, "percent_of_heat_by_frequency_cm-1": {"0 to 20": 6, "20 to 40": 11, "40 to 60": 27, "60 to 80": 22, "80 to 100": 19, "100 to 120": 7, "120 to 140": 4, "over 140": 4}, "percent_of_heat_by_branch": {"1": 28, "2": 26, "3": 31, "4": 3, "5": 2, "6": 1, "7 to 36": 9}, "modes_that_carry_the_most_heat": [{"branch": 3, "at": "q = (1/9, 1/9, 1/5)", "equivalent_wavevectors": 8, "frequency_cm-1": 58, "speed_km_per_s": 5.2, "lifetime_ps": 88, "percent_of_heat": 4.9}, {"branch": 3, "at": "q = (1/9, 0, 1/5)", "equivalent_wavevectors": 8, "frequency_cm-1": 47, "speed_km_per_s": 5.4, "lifetime_ps": 71, "percent_of_heat": 4.7}, {"branch": 3, "at": "q = (1/9, 1/9, 0)", "equivalent_wavevectors": 4, "frequency_cm-1": 49, "speed_km_per_s": 5.4, "lifetime_ps": 78, "percent_of_heat": 2.6}, {"branch": 3, "at": "q = (2/9, 1/9, 1/5)", "equivalent_wavevectors": 16, "frequency_cm-1": 82, "speed_km_per_s": 4.9, "lifetime_ps": 30, "percent_of_heat": 2.5}, {"branch": 3, "at": "q = (1/9, 0, 0)", "equivalent_wavevectors": 4, "frequency_cm-1": 36, "speed_km_per_s": 5.7, "lifetime_ps": 52, "percent_of_heat": 2.3}, {"branch": 2, "at": "q = (1/9, 0, 0)", "equivalent_wavevectors": 4, "frequency_cm-1": 19, "speed_km_per_s": 3.0, "lifetime_ps": 140, "percent_of_heat": 1.8}, {"branch": 1, "at": "q = (1/9, 0, 0)", "equivalent_wavevectors": 4, "frequency_cm-1": 19, "speed_km_per_s": 3.0, "lifetime_ps": 140, "percent_of_heat": 1.8}, {"branch": 1, "at": "q = (1/9, 0, 1/5)", "equivalent_wavevectors": 8, "frequency_cm-1": 26, "speed_km_per_s": 3.0, "lifetime_ps": 85, "percent_of_heat": 1.8}], "heat_capacity_weighted_anharmonic_linewidth_percent_of_frequency": 0.62, "cubic_forces_at_classical_thermal_displacements_percent_of_harmonic": 14, "four_phonon_percent_of_heat_carrying_phonons_scattering": 3, "tunnelling_percent_of_conductivity": 2}, "structure": {"cell": {"a": 5.901, "c": 11.818}, "sites": [["Ti", "8c", 0, 0, 0.2461], ["Ni", "8d", 0.2599, 0.25, 0.125], ["In", "4a", 0, 0, 0], ["Sb", "4b", 0, 0, 0.5]], "relaxed_in": "r²SCAN", "starting_structure": "a calculated one from the Open Quantum Materials Database"}, "ground_state": {"method": "r²SCAN", "program": "dft", "energy_above_hull_meV_per_atom": 0, "magnetic_order": "none"}, "notes_on_the_results": {"notes": ["The conductivity would be 4% higher without four-phonon scattering, and 1% lower in the relaxation-time approximation.", "Our own correction for the longest sound waves, which phono3py's mesh samples poorly, gives 10% of the conductivity.", "The grains' walls are taken to scatter every phonon. The conductivity in grains includes 0.35 W/(m K) of tunnelling, which was calculated again with the walls' scattering added to the modes' widths. The values by axis within one grain include tunnelling.", "By the fitted force constants, the lowest optical mode at Γ is 104 cm⁻¹, moving the atoms mostly perpendicular to c, with 70% of its kinetic energy on In, 14% on Ti and 12% on Ni; and the lowest mode of the waves that double the cell, at the zone-boundary point q = (0, 0, 1), is 75 cm⁻¹, moving the atoms mostly perpendicular to c, with 40% of its kinetic energy on In, 22% on Ni, 21% on Sb and 17% on Ti. A mode can be low because its atoms are heavy, so these shares needn't show which atom is held most loosely.", "A separate calculation of its harmonic spectrum, by frozen waves, found no imaginary mode at its own wavevectors.", "The remaining notes are on the crystal's structure and ground state.", "An estimate puts this formula's other structure higher. It rests on a stored DFT result in the DFT code's r²SCAN."]}, "run_times": {"this_property": ["Drawing of randomly displaced supercells: 1 s on 4 vCPUs (AMD EPYC).", "r²SCAN single point, 98 runs: from 12 s (48 atoms, 2×2×2 k-mesh) to 72 s (60 atoms, 12 k-points) on 16 vCPUs, summing to 45 min.", "r²SCAN single point, 24 runs (36 atoms): from 34 s (9 k-points) to 84 s (12 k-points) on 4 vCPUs (Intel Xeon), summing to 23 min.", "r²SCAN DFPT permittivity and Born charges with their ground state (12 atoms, 200 k-points, further k-points of its own for the field's response): 86 s on 16 vCPUs (Intel Xeon).", "phono3py and FourPhonon, phonon Boltzmann transport with three-phonon scattering and randomly sampled four-phonon processes, after a fit of force constants to given forces (12 atoms, 810 three-phonon q-points): 3.9 min on 16 vCPUs (AMD EPYC).", "Together these used 15 vCPU-hours."]}}